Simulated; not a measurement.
{"formula": "GaS", "space_group": "R-3m", "property": "point defect", "of": {"defect": "Ga vacancy"}, "method": {"name": "HSE06 supercell at one k-point, with the atoms held where r²SCAN+rVV10 left them after a search in PBEsol, and corrected for its size", "program": "VASP 6.6.1, with our DFT code for the band gap and the permittivities, and pydefect 0.10.1 for the correction", "known_error": "This sort of defect wasn't checked systematically, but donors' levels deeper than 0.1 eV were 0.3 eV from measured ones on average, and anion vacancies' 0.5 eV."}, "notes": ["Charges from +3 to −3 were calculated, in a supercell of 48 atoms whose images lie 10.8 Å apart. There, at one mean-value k-point, away from Γ, VASP relaxed 23 defect structures with PBEsol, and then, with r²SCAN+rVV10, the best at each charge that the defect held. A relaxation stops, often at its first step in the second functional, once it is predicted to gain under 4 meV more in the first or 8 meV in the second, and that gain is counted. One that runs out of steps may have up to 50 meV left. The size correction (after Kumagai and Oba) uses a static permittivity of 5.4 to 9.5 by axis.", "Only the nearest neighbours are listed, so longer bonds may be left out.", "The remaining notes are on the crystal's structure and ground state.", "A real form can lie above another if it is made at high pressure or temperature. DFT can also misrank two forms, as r²SCAN puts rutile above anatase, and hcp Co above bcc.", "The gap in r²SCAN+rVV10 is typically 20 to 30% too narrow, by our tests."], "caution": "Some of these results are doubtful; see the notes after them.", "structure": {"cell": {"a": 3.588, "c": 23.256}, "sites": [["Ga", "6c", 0, 0, 0.0523], ["S", "6c", 0, 0, 0.2351]], "relaxed_in": "r²SCAN+rVV10", "starting_structure": "a calculated one from the Materials Project"}, "values": {"host_band_gap_eV": 2.42, "stable_charges": [0, -1, -3], "further_charges_may_be_stable": true, "transition_levels": [{"charges": "0/-1", "above_valence_band_eV": 0.1, "below_conduction_band_eV": 2.32, "kind": "shallow acceptor"}, {"charges": "-1/-3", "above_valence_band_eV": 2.13, "below_conduction_band_eV": 0.28}]}, "ground_state": {"method": "r²SCAN+rVV10", "program": "our DFT code", "energy_above_hull_meV_per_atom": 6, "magnetic_order": "none"}, "notes_on_the_results": {"notes": ["VASP then ran HSE06 on five of the defect's structures and on the perfect cell, with the atoms held. Those are the states that were stable in r²SCAN or might become so, and the hybrid hasn't tested any other charge. The valence-band top is the perfect cell's highest level, moved by r²SCAN's step from its k-point to the true top, and the gap of 2.4 eV is HSE06's by our DFT code.", "As the Fermi level rises through the gap, the defect's charge goes from 0 to −1, then −3. (0/−1) is shallow: no deeper state of its hole was found, and a hydrogen-like model with a calculated band mass of 0.48 free-electron masses binds it by roughly 0.1 eV. (−1/−3) lies 2.13 eV above the valence-band top and 0.28 eV below the conduction-band bottom. It takes more than one electron at once (negative U), and there the charge −2 lies 0.11 eV higher. No positive state was found to be stable in the gap (though +2 misses by only 0.08 eV).", "Counting from the valence-band top, the study from r²SCAN+rVV10's energies, in the same gap, has (0/−1) shallow, about 0.1 eV from the valence-band top by a hydrogen-like model; (−1/−3) at 2.06 eV.", "At a charge of −1, one Ga atom nearby moves 1.2 Å, to lie between two empty sites, and then has 6 S at 2.56 to 2.61 Å. At a charge of −3, its 3 nearest S (at first 2.33 Å away) move by under 0.05 Å on average, and its nearest Ga (at first 2.43 Å away) moves about 0.9 Å inwards.", "In HSE06 some of the charge is in a band at a charge of 0, so that state is left out.", "That near the conduction-band bottom, and at so high a charge, (−1/−3) may not lie in the gap at all, given the error of the correction for the cell's size.", "These further numbers aren't settled. A state at a charge of 0 isn't counted, since some of the charge is in a band. If it is counted, then by HSE06's own states, at +2, 0, −1, −2 and −3, (0/−1) lies 0.19 eV above the valence-band top. The energy of so spread a hole depends on the cell. At its one k-point, the perfect crystal's highest filled level lies 0.10 eV below the valence-band top, and the hole gains up to 0.13 eV by exchange with itself.", "The study in r²SCAN has these doubts, which the hybrid hasn't tested. Two or more of the vacancy's holes can bond the anions around it in many ways, and the search began from few of those. In our tests on cations' vacancies a wider one lowered some states by over 1 eV, and changed the stable charges of 25 of 38, mostly by adding a positive one low in the gap. So at the charges that hold that many holes the energy may be too high, and a stable charge or a level may be missing or wrong.", "A shallow level's depth isn't the hybrid's own, since the model takes its mass and permittivity from the study in r²SCAN. HSE06 often makes so wide a gap too narrow, by a few tenths of an eV or, in the widest, by over 2 eV, so levels may lie further from one edge or both than is given, and one just inside the true gap may be missed.", "The remaining notes are on the crystal's structure and ground state.", "The crystal lies 6 meV per atom above another structure of this formula, a measured one (COD 9008966) in space group P6_3/mmc."]}, "run_times": {"this_property": ["Our DFT code, r²SCAN single point, 2 runs (4 atoms): 3 s (100 k-points) and 9 s (512 k-points) on 4 vCPUs (Intel Xeon).", "Our DFT code, r²SCAN single point with band energies, 3 runs (4 atoms): from 3 s (100 k-points, bands at 25 k-points) to 5 s (100 k-points, bands at 94 k-points) on 4 vCPUs, summing to 11 s.", "Our DFT code, HSE06 single point with band energies (4 atoms, 100 k-points, bands at 2 k-points): 8 s on 16 vCPUs (AMD EPYC).", "Our DFT code, r²SCAN DFPT Γ-point phonons, permittivity and Born charges with their ground state (4 atoms, 242 k-points, 512-point k-mesh for the density and further k-points of its own for the field's response): 44 s on 4 vCPUs (Intel Xeon 6975P-C).", "pydefect, finite-size charge corrections, 30 runs: 1 to 4 s each on 4 vCPUs, summing to 67 s.", "Its runs, timed or not, include those on the perfect crystal, and the semilocal search for the defect's structures."]}}